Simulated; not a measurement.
{"series": "interstitial C in a stack of SiO₂ on the polar faces of 4H-SiC, by its depth at interface 2, the C face, (000-1), of 4H-SiC under SiO₂", "what_changes": "its depth, and with it the local bonds and strain, and the potential of any built-in field, which in a glass is an accident of this small cell", "about": "These values are gathered from the members' own records, and the series may have further members that aren't given here. A pair of members is compared in the methods that have both. The methods disagree on it if two put it in opposite orders, each by more than any stated margin, and it's otherwise too close to tell if one is within that margin. Signs are counted likewise. A percentage is null where the mean size is within the margin. Agreement between methods doesn't show that they're right.", "quantities": [{"quantity": "the formation energy of charge −1, in eV, with atoms exchanged with their elements and the Fermi level at the valence edge of 4H-SiC", "methods_and_checks": ["Plane-wave PAW DFT, with waves that fade out about a cutoff of 510 eV and end at 561, the one k-point (¼, ¼, ¼) and 0.01 eV of Gaussian smearing. The meta-GGA r²SCAN and the screened hybrid HSE06 each relaxed all the atoms, at a fixed lattice. Each cell is a periodic stack of 200 to 350 atoms or so, and a charge's images are corrected for in a model of layered dielectrics. Each charge has the lowest form that a search found near that site with the charge kept at the defect. Where a level lies outside the stack's gap, one of its charges is only metastable, and may lie several eV over a form that gives its carrier to the bands. A layer's band edges are calculated apart, in the same functional on a k-mesh, and lined up by the potential at its inner atoms. They are the bulk material's, and lack a thin layer's confinement, though a monolayer's are those of the lone sheet. A crystal's have r²SCAN's shift from spin–orbit coupling, which nothing else has, and a glass's lie in the tails of its bands. Against 10 measured levels of dangling bonds at Si and SiC under SiO₂, HSE06 was 0.58 eV off on average (28% of the gap). That failed our check, as it did no better between like cases than predicting no change. On Si its +1/0 levels were on average 0.31 eV too low (28%), and its 0/−1 levels 0.13 eV too high (12%). On SiC those of a C adatom over a second-layer C, which may not be the measured centre, were 2.01 eV too high (62%). On the hollow site, which was tried afterwards, its +1/0 level was 0.43 eV too low (13%), and its 0/−1 level 0.92 eV too high (28%). Against 46 measured levels of main-group defects in bulk crystals, placed in the middle of such stacks' channels, HSE06 gave a value for 43, and was 0.13 eV off on average (7% of the gap). That missed our marks, but beat predicting no change between like cases. Against 24 measured levels of transition metals placed likewise, HSE06 was 0.18 eV off on average (13% of the gap). That passed our check. Against 9 measured levels in insulators, which are less surely assigned, HSE06 gave a value for 7, and was 0.54 eV off on average (8% of the insulator's calculated gap), mostly too low. That missed our marks, but beat predicting no change between like cases. Against 36 measured valence offsets at insulators, HSE06 was 0.73 eV off on average (36% of their size), mostly too low. That missed our marks, but beat predicting no change between like cases. HSE06's isotropic hyperfine couplings were a median of 22% from 9 measured ones. That missed our marks, but beat predicting no change between like cases."], "members": [{"member": "5.3 Å into the amorphous SiO₂ from interface 2, the C face, (000-1), of 4H-SiC under SiO₂ (started beside O270)", "note": "In HSE06 these atoms have left their sites in the clean stack, by up to 1.5 Å: in charge +2, +1, 0 and −2, O231. The energies and levels of such a charge include that rearrangement. In HSE06's charge −1 and −2 the defect's rebonding has left C3 short of a bond, about 7 Å away and 0.9 Å into the 4H-SiC from interface 2, the C face, (000-1), of 4H-SiC under SiO₂. A carrier on such an atom counts as staying at the defect, but the place given and the model of the images don't follow it there. In HSE06's charge −1 and −2 one of the interface's own C–O bonds has broken (C3–O256), which takes up to two electrons. A level that breaks it may be the stack's own, and not the defect's. A cell of twice the area moves HSE06's energy of charge +2 by +0.17 eV, −1 by +0.19 eV and −2 by +0.32 eV, so the values aren't converged to better than that.", "HSE06": 7.39, "HISS": 7.82, "r²SCAN": 6.78}, {"member": "2.2 Å into the amorphous SiO₂ from interface 2, the C face, (000-1), of 4H-SiC under SiO₂ (started beside O262)", "note": "In HSE06 these atoms have left their sites in the clean stack, by up to 2.4 Å: in charge +1, 0, −1 and −2, O271. The energies and levels of such a charge include that rearrangement. In charge 0 the atoms ended in different forms in HSE06 and r²SCAN, so part of their difference is one of structure. In HSE06's charge +1, −1 and −2 the added atom has pushed one of the stack's own over 2 Å away. The place given is the added atom's, and the trap may lie several Å from it. A cell of twice the area moves HSE06's energy of charge −2 by +0.35 eV, so the values aren't converged to better than that.", "HSE06": 5.62, "HISS": 6.06, "r²SCAN": 5.16}, {"member": "1.8 Å into the amorphous SiO₂ from interface 2, the C face, (000-1), of 4H-SiC under SiO₂ (started beside O275)", "note": "In HSE06 these atoms have left their sites in the clean stack, by up to 1.6 Å: in charge +1 and 0, O228. The energies and levels of such a charge include that rearrangement.", "HSE06": 7.48, "HISS": 7.94, "r²SCAN": 7.0}, {"member": "0.6 Å into the amorphous SiO₂ from interface 2, the C face, (000-1), of 4H-SiC under SiO₂ (started beside O256)", "note": "In HSE06 these atoms have left their sites in the clean stack, by up to 1.8 Å: in charge +1, 0, −1 and −2, O256. The energies and levels of such a charge include that rearrangement. In HSE06's charge −2 one of the stack's own H atoms has left its bond (C2–H187), which makes another defect. Its energy and levels include that reaction.", "HSE06": 5.49, "HISS": 5.97, "r²SCAN": 4.9}, {"member": "0.6 Å into the amorphous SiO₂ from interface 2, the C face, (000-1), of 4H-SiC under SiO₂ (started beside C8)", "note": "In HSE06's charge −1 and −2 one of the stack's own H atoms has left its bond (C12–H186), which makes another defect. Its energy and levels include that reaction.", "HSE06": 6.62, "HISS": 7.04, "r²SCAN": 6.09}, {"member": "2.2 Å into the 4H-SiC from interface 2, the C face, (000-1), of 4H-SiC under SiO₂ (started beside C35)", "HSE06": 6.13, "HISS": 6.59, "r²SCAN": 5.55}, {"member": "5.7 Å into the 4H-SiC from interface 2, the C face, (000-1), of 4H-SiC under SiO₂ (started beside C69)", "note": "In charge −1 the atoms ended in different forms in HSE06 and r²SCAN, so part of their difference is one of structure. In HSE06's charge −2 the added atom has displaced one of the stack's own, which leaves C68 as the interstitial. In HSE06's charge −1 the added atom has pushed one of the stack's own over 2 Å away. The place given is the added atom's, and the trap may lie several Å from it.", "HSE06": 9.0, "HISS": 9.47, "r²SCAN": 8.51}], "agreement": {"margin": 0.05, "all methods": {"on_each_member's_sign": {"agree": 7, "disagree": 0}, "on_each_pair's_order": {"agree": 21, "disagree": 0}}, "HISS against HSE06": {"on_each_member's_sign": {"agree": 7, "disagree": 0}, "on_each_pair's_order": {"agree": 21, "disagree": 0}, "mean_difference": 0.451, "mean_absolute_difference_as_percent_of_the_mean_size": 6.6, "mean_absolute_difference_in_changes_between_members_as_percent_of_their_mean_size": 1.8}, "r²SCAN against HSE06": {"on_each_member's_sign": {"agree": 7, "disagree": 0}, "on_each_pair's_order": {"agree": 21, "disagree": 0}, "mean_difference": -0.534, "mean_absolute_difference_as_percent_of_the_mean_size": 7.8, "mean_absolute_difference_in_changes_between_members_as_percent_of_their_mean_size": 4.9}}}, {"quantity": "the level 0/−1, in eV over the valence edge of 4H-SiC", "methods_and_checks": ["Plane-wave PAW DFT, with waves that fade out about a cutoff of 510 eV and end at 561, the one k-point (¼, ¼, ¼) and 0.01 eV of Gaussian smearing. The meta-GGA r²SCAN and the screened hybrid HSE06 each relaxed all the atoms, at a fixed lattice. Each cell is a periodic stack of 200 to 350 atoms or so, and a charge's images are corrected for in a model of layered dielectrics. Each charge has the lowest form that a search found near that site with the charge kept at the defect. Where a level lies outside the stack's gap, one of its charges is only metastable, and may lie several eV over a form that gives its carrier to the bands. A layer's band edges are calculated apart, in the same functional on a k-mesh, and lined up by the potential at its inner atoms. They are the bulk material's, and lack a thin layer's confinement, though a monolayer's are those of the lone sheet. A crystal's have r²SCAN's shift from spin–orbit coupling, which nothing else has, and a glass's lie in the tails of its bands. Against 10 measured levels of dangling bonds at Si and SiC under SiO₂, HSE06 was 0.58 eV off on average (28% of the gap). That failed our check, as it did no better between like cases than predicting no change. On Si its +1/0 levels were on average 0.31 eV too low (28%), and its 0/−1 levels 0.13 eV too high (12%). On SiC those of a C adatom over a second-layer C, which may not be the measured centre, were 2.01 eV too high (62%). On the hollow site, which was tried afterwards, its +1/0 level was 0.43 eV too low (13%), and its 0/−1 level 0.92 eV too high (28%). Against 46 measured levels of main-group defects in bulk crystals, placed in the middle of such stacks' channels, HSE06 gave a value for 43, and was 0.13 eV off on average (7% of the gap). That missed our marks, but beat predicting no change between like cases. Against 24 measured levels of transition metals placed likewise, HSE06 was 0.18 eV off on average (13% of the gap). That passed our check. Against 9 measured levels in insulators, which are less surely assigned, HSE06 gave a value for 7, and was 0.54 eV off on average (8% of the insulator's calculated gap), mostly too low. That missed our marks, but beat predicting no change between like cases. Against 36 measured valence offsets at insulators, HSE06 was 0.73 eV off on average (36% of their size), mostly too low. That missed our marks, but beat predicting no change between like cases. HSE06's isotropic hyperfine couplings were a median of 22% from 9 measured ones. That missed our marks, but beat predicting no change between like cases."], "members": [{"member": "in charge 0, 4.5 Å into the amorphous SiO₂ from interface 2, the C face, (000-1), of 4H-SiC under SiO₂; in charge −1, 5.3 Å into the amorphous SiO₂ from interface 2, the C face, (000-1), of 4H-SiC under SiO₂ (started beside O270)", "note": "In HSE06 these atoms have left their sites in the clean stack, by up to 1.5 Å: in charge +2, +1, 0 and −2, O231. The energies and levels of such a charge include that rearrangement. In HSE06's charge −1 and −2 the defect's rebonding has left C3 short of a bond, about 7 Å away and 0.9 Å into the 4H-SiC from interface 2, the C face, (000-1), of 4H-SiC under SiO₂. A carrier on such an atom counts as staying at the defect, but the place given and the model of the images don't follow it there. In HSE06's charge −1 and −2 one of the interface's own C–O bonds has broken (C3–O256), which takes up to two electrons. A level that breaks it may be the stack's own, and not the defect's. A cell of twice the area moves HSE06's energy of charge +2 by +0.17 eV, −1 by +0.19 eV and −2 by +0.32 eV, so the values aren't converged to better than that.", "HSE06": 3.07, "HISS": 3.26, "TASK": 2.48, "r²SCAN": 2.44}, {"member": "in charge 0, 2.2 Å into the amorphous SiO₂ from interface 2, the C face, (000-1), of 4H-SiC under SiO₂; in charge −1, 1.8 Å into the amorphous SiO₂ from interface 2, the C face, (000-1), of 4H-SiC under SiO₂ (started beside O275)", "note": "In HSE06 these atoms have left their sites in the clean stack, by up to 1.6 Å: in charge +1 and 0, O228. The energies and levels of such a charge include that rearrangement.", "HSE06": 3.04, "HISS": 3.27, "TASK": 3.16, "r²SCAN": 2.56}, {"member": "in charge 0, 0.9 Å into the amorphous SiO₂ from interface 2, the C face, (000-1), of 4H-SiC under SiO₂; in charge −1, 2.2 Å into the amorphous SiO₂ from interface 2, the C face, (000-1), of 4H-SiC under SiO₂ (started beside O262)", "note": "In HSE06 these atoms have left their sites in the clean stack, by up to 2.4 Å: in charge +1, 0, −1 and −2, O271. The energies and levels of such a charge include that rearrangement. In charge 0 the atoms ended in different forms in HSE06 and r²SCAN, so part of their difference is one of structure. In HSE06's charge +1, −1 and −2 the added atom has pushed one of the stack's own over 2 Å away. The place given is the added atom's, and the trap may lie several Å from it. A cell of twice the area moves HSE06's energy of charge −2 by +0.35 eV, so the values aren't converged to better than that.", "HSE06": 3.39, "HISS": 3.77, "r²SCAN": 2.94}, {"member": "in charge 0, 0.6 Å into the amorphous SiO₂ from interface 2, the C face, (000-1), of 4H-SiC under SiO₂; in charge −1, 0.6 Å into the amorphous SiO₂ from interface 2, the C face, (000-1), of 4H-SiC under SiO₂ (started beside O256)", "note": "In HSE06 these atoms have left their sites in the clean stack, by up to 1.8 Å: in charge +1, 0, −1 and −2, O256. The energies and levels of such a charge include that rearrangement. In HSE06's charge −2 one of the stack's own H atoms has left its bond (C2–H187), which makes another defect. Its energy and levels include that reaction.", "HSE06": 3.6, "HISS": 4.01, "TASK": 3.4, "r²SCAN": 3.07}, {"member": "in charge 0, 0.7 Å into the 4H-SiC from interface 2, the C face, (000-1), of 4H-SiC under SiO₂; in charge −1, 0.6 Å into the amorphous SiO₂ from interface 2, the C face, (000-1), of 4H-SiC under SiO₂ (started beside C8)", "note": "In HSE06's charge −1 and −2 one of the stack's own H atoms has left its bond (C12–H186), which makes another defect. Its energy and levels include that reaction.", "HSE06": 2.57, "HISS": 2.8, "TASK": 2.18, "r²SCAN": 2.04}, {"member": "in charge 0, 2.4 Å into the 4H-SiC from interface 2, the C face, (000-1), of 4H-SiC under SiO₂; in charge −1, 2.2 Å into the 4H-SiC from interface 2, the C face, (000-1), of 4H-SiC under SiO₂ (started beside C35)", "HSE06": 2.83, "HISS": 3.18, "TASK": 2.49, "r²SCAN": 2.37}, {"member": "in charge 0, 6.1 Å into the 4H-SiC from interface 2, the C face, (000-1), of 4H-SiC under SiO₂; in charge −1, 5.7 Å into the 4H-SiC from interface 2, the C face, (000-1), of 4H-SiC under SiO₂ (started beside C69)", "note": "In charge −1 the atoms ended in different forms in HSE06 and r²SCAN, so part of their difference is one of structure. In HSE06's charge −2 the added atom has displaced one of the stack's own, which leaves C68 as the interstitial. In HSE06's charge −1 the added atom has pushed one of the stack's own over 2 Å away. The place given is the added atom's, and the trap may lie several Å from it.", "HSE06": 2.6, "HISS": 3.06, "TASK": 2.38}]}, {"quantity": "the level −1/−2, in eV over the valence edge of 4H-SiC", "methods_and_checks": ["Plane-wave PAW DFT, with waves that fade out about a cutoff of 510 eV and end at 561, the one k-point (¼, ¼, ¼) and 0.01 eV of Gaussian smearing. The meta-GGA r²SCAN and the screened hybrid HSE06 each relaxed all the atoms, at a fixed lattice. Each cell is a periodic stack of 200 to 350 atoms or so, and a charge's images are corrected for in a model of layered dielectrics. Each charge has the lowest form that a search found near that site with the charge kept at the defect. Where a level lies outside the stack's gap, one of its charges is only metastable, and may lie several eV over a form that gives its carrier to the bands. A layer's band edges are calculated apart, in the same functional on a k-mesh, and lined up by the potential at its inner atoms. They are the bulk material's, and lack a thin layer's confinement, though a monolayer's are those of the lone sheet. A crystal's have r²SCAN's shift from spin–orbit coupling, which nothing else has, and a glass's lie in the tails of its bands. Against 10 measured levels of dangling bonds at Si and SiC under SiO₂, HSE06 was 0.58 eV off on average (28% of the gap). That failed our check, as it did no better between like cases than predicting no change. On Si its +1/0 levels were on average 0.31 eV too low (28%), and its 0/−1 levels 0.13 eV too high (12%). On SiC those of a C adatom over a second-layer C, which may not be the measured centre, were 2.01 eV too high (62%). On the hollow site, which was tried afterwards, its +1/0 level was 0.43 eV too low (13%), and its 0/−1 level 0.92 eV too high (28%). Against 46 measured levels of main-group defects in bulk crystals, placed in the middle of such stacks' channels, HSE06 gave a value for 43, and was 0.13 eV off on average (7% of the gap). That missed our marks, but beat predicting no change between like cases. Against 24 measured levels of transition metals placed likewise, HSE06 was 0.18 eV off on average (13% of the gap). That passed our check. Against 9 measured levels in insulators, which are less surely assigned, HSE06 gave a value for 7, and was 0.54 eV off on average (8% of the insulator's calculated gap), mostly too low. That missed our marks, but beat predicting no change between like cases. Against 36 measured valence offsets at insulators, HSE06 was 0.73 eV off on average (36% of their size), mostly too low. That missed our marks, but beat predicting no change between like cases. HSE06's isotropic hyperfine couplings were a median of 22% from 9 measured ones. That missed our marks, but beat predicting no change between like cases."], "members": [{"member": "in charge −1, 5.3 Å into the amorphous SiO₂ from interface 2, the C face, (000-1), of 4H-SiC under SiO₂; in charge −2, 4.4 Å into the amorphous SiO₂ from interface 2, the C face, (000-1), of 4H-SiC under SiO₂ (started beside O270)", "note": "In HSE06 these atoms have left their sites in the clean stack, by up to 1.5 Å: in charge +2, +1, 0 and −2, O231. The energies and levels of such a charge include that rearrangement. In HSE06's charge −1 and −2 the defect's rebonding has left C3 short of a bond, about 7 Å away and 0.9 Å into the 4H-SiC from interface 2, the C face, (000-1), of 4H-SiC under SiO₂. A carrier on such an atom counts as staying at the defect, but the place given and the model of the images don't follow it there. In HSE06's charge −1 and −2 one of the interface's own C–O bonds has broken (C3–O256), which takes up to two electrons. A level that breaks it may be the stack's own, and not the defect's. A cell of twice the area moves HSE06's energy of charge +2 by +0.17 eV, −1 by +0.19 eV and −2 by +0.32 eV, so the values aren't converged to better than that.", "HSE06": 3.81, "HISS": 4.47, "TASK": 3.37, "r²SCAN": 3.32}, {"member": "in charge −1, 1.8 Å into the amorphous SiO₂ from interface 2, the C face, (000-1), of 4H-SiC under SiO₂; in charge −2, 2.1 Å into the amorphous SiO₂ from interface 2, the C face, (000-1), of 4H-SiC under SiO₂ (started beside O275)", "note": "In HSE06 these atoms have left their sites in the clean stack, by up to 1.6 Å: in charge +1 and 0, O228. The energies and levels of such a charge include that rearrangement.", "HSE06": 4.14, "HISS": 4.72, "TASK": 3.75, "r²SCAN": 3.58}, {"member": "in charge −1, 2.2 Å into the amorphous SiO₂ from interface 2, the C face, (000-1), of 4H-SiC under SiO₂; in charge −2, 1.4 Å into the amorphous SiO₂ from interface 2, the C face, (000-1), of 4H-SiC under SiO₂ (started beside O262)", "note": "In HSE06 these atoms have left their sites in the clean stack, by up to 2.4 Å: in charge +1, 0, −1 and −2, O271. The energies and levels of such a charge include that rearrangement. In charge 0 the atoms ended in different forms in HSE06 and r²SCAN, so part of their difference is one of structure. In HSE06's charge +1, −1 and −2 the added atom has pushed one of the stack's own over 2 Å away. The place given is the added atom's, and the trap may lie several Å from it. A cell of twice the area moves HSE06's energy of charge −2 by +0.35 eV, so the values aren't converged to better than that.", "HSE06": 3.92, "HISS": 4.45, "TASK": 3.64, "r²SCAN": 3.47}, {"member": "in charge −1, 0.6 Å into the amorphous SiO₂ from interface 2, the C face, (000-1), of 4H-SiC under SiO₂; in charge −2, 0.7 Å into the amorphous SiO₂ from interface 2, the C face, (000-1), of 4H-SiC under SiO₂ (started beside O256)", "note": "In HSE06 these atoms have left their sites in the clean stack, by up to 1.8 Å: in charge +1, 0, −1 and −2, O256. The energies and levels of such a charge include that rearrangement. In HSE06's charge −2 one of the stack's own H atoms has left its bond (C2–H187), which makes another defect. Its energy and levels include that reaction.", "HSE06": 3.67, "HISS": 4.06, "TASK": 3.45, "r²SCAN": 3.29}, {"member": "in charge −1, 0.6 Å into the amorphous SiO₂ from interface 2, the C face, (000-1), of 4H-SiC under SiO₂; in charge −2, 0.6 Å into the amorphous SiO₂ from interface 2, the C face, (000-1), of 4H-SiC under SiO₂ (started beside C8)", "note": "In HSE06's charge −1 and −2 one of the stack's own H atoms has left its bond (C12–H186), which makes another defect. Its energy and levels include that reaction.", "HSE06": 3.66, "HISS": 4.22, "TASK": 3.37, "r²SCAN": 3.29}, {"member": "in charge −1, 2.2 Å into the 4H-SiC from interface 2, the C face, (000-1), of 4H-SiC under SiO₂; in charge −2, 2.1 Å into the 4H-SiC from interface 2, the C face, (000-1), of 4H-SiC under SiO₂ (started beside C35)", "HSE06": 3.27, "HISS": 3.69, "TASK": 2.98, "r²SCAN": 2.86}, {"member": "in charge −1, 5.7 Å into the 4H-SiC from interface 2, the C face, (000-1), of 4H-SiC under SiO₂; in charge −2, 4.0 Å into the 4H-SiC from interface 2, the C face, (000-1), of 4H-SiC under SiO₂ (started beside C69)", "note": "In charge −1 the atoms ended in different forms in HSE06 and r²SCAN, so part of their difference is one of structure. In HSE06's charge −2 the added atom has displaced one of the stack's own, which leaves C68 as the interstitial. In HSE06's charge −1 the added atom has pushed one of the stack's own over 2 Å away. The place given is the added atom's, and the trap may lie several Å from it.", "HSE06": 2.69, "HISS": 3.15, "TASK": 2.31, "r²SCAN": 2.31}], "agreement": {"margin": 0.05, "HISS against HSE06": {"on_each_member's_sign": {"agree": 7, "disagree": 0}, "on_each_pair's_order": {"agree": 19, "disagree": 0, "too_close_to_tell": 2}, "mean_difference": 0.514, "mean_absolute_difference_as_percent_of_the_mean_size": 14.3, "mean_absolute_difference_in_changes_between_members_as_percent_of_their_mean_size": 21.2}, "TASK against HSE06": {"on_each_member's_sign": {"agree": 7, "disagree": 0}, "on_each_pair's_order": {"agree": 18, "disagree": 1, "too_close_to_tell": 2}, "mean_difference": -0.327, "mean_absolute_difference_as_percent_of_the_mean_size": 9.1, "mean_absolute_difference_in_changes_between_members_as_percent_of_their_mean_size": 16.7}, "r²SCAN against HSE06": {"on_each_member's_sign": {"agree": 7, "disagree": 0}, "on_each_pair's_order": {"agree": 18, "disagree": 0, "too_close_to_tell": 3}, "mean_difference": -0.434, "mean_absolute_difference_as_percent_of_the_mean_size": 12.1, "mean_absolute_difference_in_changes_between_members_as_percent_of_their_mean_size": 14.8}}}, {"quantity": "the formation energy of charge +2, in eV, with atoms exchanged with their elements and the Fermi level at the valence edge of 4H-SiC", "methods_and_checks": ["Plane-wave PAW DFT, with waves that fade out about a cutoff of 510 eV and end at 561, the one k-point (¼, ¼, ¼) and 0.01 eV of Gaussian smearing. The meta-GGA r²SCAN and the screened hybrid HSE06 each relaxed all the atoms, at a fixed lattice. Each cell is a periodic stack of 200 to 350 atoms or so, and a charge's images are corrected for in a model of layered dielectrics. Each charge has the lowest form that a search found near that site with the charge kept at the defect. Where a level lies outside the stack's gap, one of its charges is only metastable, and may lie several eV over a form that gives its carrier to the bands. A layer's band edges are calculated apart, in the same functional on a k-mesh, and lined up by the potential at its inner atoms. They are the bulk material's, and lack a thin layer's confinement, though a monolayer's are those of the lone sheet. A crystal's have r²SCAN's shift from spin–orbit coupling, which nothing else has, and a glass's lie in the tails of its bands. Against 10 measured levels of dangling bonds at Si and SiC under SiO₂, HSE06 was 0.58 eV off on average (28% of the gap). That failed our check, as it did no better between like cases than predicting no change. On Si its +1/0 levels were on average 0.31 eV too low (28%), and its 0/−1 levels 0.13 eV too high (12%). On SiC those of a C adatom over a second-layer C, which may not be the measured centre, were 2.01 eV too high (62%). On the hollow site, which was tried afterwards, its +1/0 level was 0.43 eV too low (13%), and its 0/−1 level 0.92 eV too high (28%). Against 46 measured levels of main-group defects in bulk crystals, placed in the middle of such stacks' channels, HSE06 gave a value for 43, and was 0.13 eV off on average (7% of the gap). That missed our marks, but beat predicting no change between like cases. Against 24 measured levels of transition metals placed likewise, HSE06 was 0.18 eV off on average (13% of the gap). That passed our check. Against 9 measured levels in insulators, which are less surely assigned, HSE06 gave a value for 7, and was 0.54 eV off on average (8% of the insulator's calculated gap), mostly too low. That missed our marks, but beat predicting no change between like cases. Against 36 measured valence offsets at insulators, HSE06 was 0.73 eV off on average (36% of their size), mostly too low. That missed our marks, but beat predicting no change between like cases. HSE06's isotropic hyperfine couplings were a median of 22% from 9 measured ones. That missed our marks, but beat predicting no change between like cases."], "members": [{"member": "4.7 Å into the amorphous SiO₂ from interface 2, the C face, (000-1), of 4H-SiC under SiO₂ (started beside O270)", "note": "In HSE06 these atoms have left their sites in the clean stack, by up to 1.5 Å: in charge +2, +1, 0 and −2, O231. The energies and levels of such a charge include that rearrangement. In HSE06's charge −1 and −2 the defect's rebonding has left C3 short of a bond, about 7 Å away and 0.9 Å into the 4H-SiC from interface 2, the C face, (000-1), of 4H-SiC under SiO₂. A carrier on such an atom counts as staying at the defect, but the place given and the model of the images don't follow it there. In HSE06's charge −1 and −2 one of the interface's own C–O bonds has broken (C3–O256), which takes up to two electrons. A level that breaks it may be the stack's own, and not the defect's. A cell of twice the area moves HSE06's energy of charge +2 by +0.17 eV, −1 by +0.19 eV and −2 by +0.32 eV, so the values aren't converged to better than that.", "HSE06": 3.93, "HISS": 3.86, "r²SCAN": 4.69}, {"member": "1.9 Å into the amorphous SiO₂ from interface 2, the C face, (000-1), of 4H-SiC under SiO₂ (started beside O275)", "note": "In HSE06 these atoms have left their sites in the clean stack, by up to 1.6 Å: in charge +1 and 0, O228. The energies and levels of such a charge include that rearrangement.", "HSE06": 2.98, "HISS": 2.66, "r²SCAN": 3.92}, {"member": "0.3 Å into the amorphous SiO₂ from interface 2, the C face, (000-1), of 4H-SiC under SiO₂ (started beside O256)", "note": "In HSE06 these atoms have left their sites in the clean stack, by up to 1.8 Å: in charge +1, 0, −1 and −2, O256. The energies and levels of such a charge include that rearrangement. In HSE06's charge −2 one of the stack's own H atoms has left its bond (C2–H187), which makes another defect. Its energy and levels include that reaction.", "r²SCAN": 1.81}, {"member": "0.6 Å into the 4H-SiC from interface 2, the C face, (000-1), of 4H-SiC under SiO₂ (started beside C8)", "note": "In HSE06's charge −1 and −2 one of the stack's own H atoms has left its bond (C12–H186), which makes another defect. Its energy and levels include that reaction.", "HSE06": 2.33, "HISS": 2.03, "r²SCAN": 3.1}, {"member": "2.3 Å into the 4H-SiC from interface 2, the C face, (000-1), of 4H-SiC under SiO₂ (started beside C35)", "HSE06": 0.83, "HISS": 0.44, "r²SCAN": 1.39}, {"member": "5.3 Å into the 4H-SiC from interface 2, the C face, (000-1), of 4H-SiC under SiO₂ (started beside C69)", "note": "In charge −1 the atoms ended in different forms in HSE06 and r²SCAN, so part of their difference is one of structure. In HSE06's charge −2 the added atom has displaced one of the stack's own, which leaves C68 as the interstitial. In HSE06's charge −1 the added atom has pushed one of the stack's own over 2 Å away. The place given is the added atom's, and the trap may lie several Å from it.", "HSE06": 4.06, "HISS": 3.76, "r²SCAN": 4.6}]}, {"quantity": "the level +2/+1, in eV over the valence edge of 4H-SiC", "methods_and_checks": ["Plane-wave PAW DFT, with waves that fade out about a cutoff of 510 eV and end at 561, the one k-point (¼, ¼, ¼) and 0.01 eV of Gaussian smearing. The meta-GGA r²SCAN and the screened hybrid HSE06 each relaxed all the atoms, at a fixed lattice. Each cell is a periodic stack of 200 to 350 atoms or so, and a charge's images are corrected for in a model of layered dielectrics. Each charge has the lowest form that a search found near that site with the charge kept at the defect. Where a level lies outside the stack's gap, one of its charges is only metastable, and may lie several eV over a form that gives its carrier to the bands. A layer's band edges are calculated apart, in the same functional on a k-mesh, and lined up by the potential at its inner atoms. They are the bulk material's, and lack a thin layer's confinement, though a monolayer's are those of the lone sheet. A crystal's have r²SCAN's shift from spin–orbit coupling, which nothing else has, and a glass's lie in the tails of its bands. Against 10 measured levels of dangling bonds at Si and SiC under SiO₂, HSE06 was 0.58 eV off on average (28% of the gap). That failed our check, as it did no better between like cases than predicting no change. On Si its +1/0 levels were on average 0.31 eV too low (28%), and its 0/−1 levels 0.13 eV too high (12%). On SiC those of a C adatom over a second-layer C, which may not be the measured centre, were 2.01 eV too high (62%). On the hollow site, which was tried afterwards, its +1/0 level was 0.43 eV too low (13%), and its 0/−1 level 0.92 eV too high (28%). Against 46 measured levels of main-group defects in bulk crystals, placed in the middle of such stacks' channels, HSE06 gave a value for 43, and was 0.13 eV off on average (7% of the gap). That missed our marks, but beat predicting no change between like cases. Against 24 measured levels of transition metals placed likewise, HSE06 was 0.18 eV off on average (13% of the gap). That passed our check. Against 9 measured levels in insulators, which are less surely assigned, HSE06 gave a value for 7, and was 0.54 eV off on average (8% of the insulator's calculated gap), mostly too low. That missed our marks, but beat predicting no change between like cases. Against 36 measured valence offsets at insulators, HSE06 was 0.73 eV off on average (36% of their size), mostly too low. That missed our marks, but beat predicting no change between like cases. HSE06's isotropic hyperfine couplings were a median of 22% from 9 measured ones. That missed our marks, but beat predicting no change between like cases."], "members": [{"member": "in charge +2, 4.7 Å into the amorphous SiO₂ from interface 2, the C face, (000-1), of 4H-SiC under SiO₂; in charge +1, 4.5 Å into the amorphous SiO₂ from interface 2, the C face, (000-1), of 4H-SiC under SiO₂ (started beside O270)", "note": "In HSE06 these atoms have left their sites in the clean stack, by up to 1.5 Å: in charge +2, +1, 0 and −2, O231. The energies and levels of such a charge include that rearrangement. In HSE06's charge −1 and −2 the defect's rebonding has left C3 short of a bond, about 7 Å away and 0.9 Å into the 4H-SiC from interface 2, the C face, (000-1), of 4H-SiC under SiO₂. A carrier on such an atom counts as staying at the defect, but the place given and the model of the images don't follow it there. In HSE06's charge −1 and −2 one of the interface's own C–O bonds has broken (C3–O256), which takes up to two electrons. A level that breaks it may be the stack's own, and not the defect's. A cell of twice the area moves HSE06's energy of charge +2 by +0.17 eV, −1 by +0.19 eV and −2 by +0.32 eV, so the values aren't converged to better than that.", "HSE06": -0.07, "HISS": 0.03, "TASK": -0.05, "r²SCAN": -0.55}, {"member": "in charge +2, 1.9 Å into the amorphous SiO₂ from interface 2, the C face, (000-1), of 4H-SiC under SiO₂; in charge +1, 2.2 Å into the amorphous SiO₂ from interface 2, the C face, (000-1), of 4H-SiC under SiO₂ (started beside O275)", "note": "In HSE06 these two charges are never the lowest together. In HSE06 these atoms have left their sites in the clean stack, by up to 1.6 Å: in charge +1 and 0, O228. The energies and levels of such a charge include that rearrangement.", "HSE06": 0.77, "HISS": 1.11, "TASK": -0.08, "r²SCAN": 0.15}, {"member": "in charge +2, 0.3 Å into the amorphous SiO₂ from interface 2, the C face, (000-1), of 4H-SiC under SiO₂; in charge +1, 0.6 Å into the amorphous SiO₂ from interface 2, the C face, (000-1), of 4H-SiC under SiO₂ (started beside O256)", "note": "In HSE06 these two charges are never the lowest together. In HSE06 these atoms have left their sites in the clean stack, by up to 1.8 Å: in charge +1, 0, −1 and −2, O256. The energies and levels of such a charge include that rearrangement. In HSE06's charge −2 one of the stack's own H atoms has left its bond (C2–H187), which makes another defect. Its energy and levels include that reaction.", "HSE06": 0.96, "HISS": 1.35, "TASK": 0.13, "r²SCAN": 0.03}, {"member": "in charge +2, 0.6 Å into the 4H-SiC from interface 2, the C face, (000-1), of 4H-SiC under SiO₂; in charge +1, 0.7 Å into the 4H-SiC from interface 2, the C face, (000-1), of 4H-SiC under SiO₂ (started beside C8)", "note": "In HSE06's charge −1 and −2 one of the stack's own H atoms has left its bond (C12–H186), which makes another defect. Its energy and levels include that reaction.", "HISS": 0.64, "TASK": 0.23, "r²SCAN": 0.12}, {"member": "in charge +2, 2.3 Å into the 4H-SiC from interface 2, the C face, (000-1), of 4H-SiC under SiO₂; in charge +1, 2.3 Å into the 4H-SiC from interface 2, the C face, (000-1), of 4H-SiC under SiO₂ (started beside C35)", "HSE06": 1.12, "HISS": 1.32, "r²SCAN": 0.75}, {"member": "in charge +2, 5.3 Å into the 4H-SiC from interface 2, the C face, (000-1), of 4H-SiC under SiO₂; in charge +1, 5.3 Å into the 4H-SiC from interface 2, the C face, (000-1), of 4H-SiC under SiO₂ (started beside C69)", "note": "In charge −1 the atoms ended in different forms in HSE06 and r²SCAN, so part of their difference is one of structure. In HSE06's charge −2 the added atom has displaced one of the stack's own, which leaves C68 as the interstitial. In HSE06's charge −1 the added atom has pushed one of the stack's own over 2 Å away. The place given is the added atom's, and the trap may lie several Å from it.", "HSE06": 0.81, "TASK": 0.66, "r²SCAN": 0.48}]}, {"quantity": "the formation energy of charge +1, in eV, with atoms exchanged with their elements and the Fermi level at the valence edge of 4H-SiC", "methods_and_checks": ["Plane-wave PAW DFT, with waves that fade out about a cutoff of 510 eV and end at 561, the one k-point (¼, ¼, ¼) and 0.01 eV of Gaussian smearing. The meta-GGA r²SCAN and the screened hybrid HSE06 each relaxed all the atoms, at a fixed lattice. Each cell is a periodic stack of 200 to 350 atoms or so, and a charge's images are corrected for in a model of layered dielectrics. Each charge has the lowest form that a search found near that site with the charge kept at the defect. Where a level lies outside the stack's gap, one of its charges is only metastable, and may lie several eV over a form that gives its carrier to the bands. A layer's band edges are calculated apart, in the same functional on a k-mesh, and lined up by the potential at its inner atoms. They are the bulk material's, and lack a thin layer's confinement, though a monolayer's are those of the lone sheet. A crystal's have r²SCAN's shift from spin–orbit coupling, which nothing else has, and a glass's lie in the tails of its bands. Against 10 measured levels of dangling bonds at Si and SiC under SiO₂, HSE06 was 0.58 eV off on average (28% of the gap). That failed our check, as it did no better between like cases than predicting no change. On Si its +1/0 levels were on average 0.31 eV too low (28%), and its 0/−1 levels 0.13 eV too high (12%). On SiC those of a C adatom over a second-layer C, which may not be the measured centre, were 2.01 eV too high (62%). On the hollow site, which was tried afterwards, its +1/0 level was 0.43 eV too low (13%), and its 0/−1 level 0.92 eV too high (28%). Against 46 measured levels of main-group defects in bulk crystals, placed in the middle of such stacks' channels, HSE06 gave a value for 43, and was 0.13 eV off on average (7% of the gap). That missed our marks, but beat predicting no change between like cases. Against 24 measured levels of transition metals placed likewise, HSE06 was 0.18 eV off on average (13% of the gap). That passed our check. Against 9 measured levels in insulators, which are less surely assigned, HSE06 gave a value for 7, and was 0.54 eV off on average (8% of the insulator's calculated gap), mostly too low. That missed our marks, but beat predicting no change between like cases. Against 36 measured valence offsets at insulators, HSE06 was 0.73 eV off on average (36% of their size), mostly too low. That missed our marks, but beat predicting no change between like cases. HSE06's isotropic hyperfine couplings were a median of 22% from 9 measured ones. That missed our marks, but beat predicting no change between like cases."], "members": [{"member": "4.5 Å into the amorphous SiO₂ from interface 2, the C face, (000-1), of 4H-SiC under SiO₂ (started beside O270)", "note": "In HSE06 these atoms have left their sites in the clean stack, by up to 1.5 Å: in charge +2, +1, 0 and −2, O231. The energies and levels of such a charge include that rearrangement. In HSE06's charge −1 and −2 the defect's rebonding has left C3 short of a bond, about 7 Å away and 0.9 Å into the 4H-SiC from interface 2, the C face, (000-1), of 4H-SiC under SiO₂. A carrier on such an atom counts as staying at the defect, but the place given and the model of the images don't follow it there. In HSE06's charge −1 and −2 one of the interface's own C–O bonds has broken (C3–O256), which takes up to two electrons. A level that breaks it may be the stack's own, and not the defect's. A cell of twice the area moves HSE06's energy of charge +2 by +0.17 eV, −1 by +0.19 eV and −2 by +0.32 eV, so the values aren't converged to better than that.", "HSE06": 3.86, "HISS": 3.89, "r²SCAN": 4.15}, {"member": "2.2 Å into the amorphous SiO₂ from interface 2, the C face, (000-1), of 4H-SiC under SiO₂ (started beside O275)", "note": "In HSE06 these atoms have left their sites in the clean stack, by up to 1.6 Å: in charge +1 and 0, O228. The energies and levels of such a charge include that rearrangement.", "HSE06": 3.75, "HISS": 3.77, "r²SCAN": 4.07}, {"member": "1.6 Å into the amorphous SiO₂ from interface 2, the C face, (000-1), of 4H-SiC under SiO₂ (started beside O262)", "note": "In HSE06 these atoms have left their sites in the clean stack, by up to 2.4 Å: in charge +1, 0, −1 and −2, O271. The energies and levels of such a charge include that rearrangement. In charge 0 the atoms ended in different forms in HSE06 and r²SCAN, so part of their difference is one of structure. In HSE06's charge +1, −1 and −2 the added atom has pushed one of the stack's own over 2 Å away. The place given is the added atom's, and the trap may lie several Å from it. A cell of twice the area moves HSE06's energy of charge −2 by +0.35 eV, so the values aren't converged to better than that."}, {"member": "0.6 Å into the amorphous SiO₂ from interface 2, the C face, (000-1), of 4H-SiC under SiO₂ (started beside O256)", "note": "In HSE06 these atoms have left their sites in the clean stack, by up to 1.8 Å: in charge +1, 0, −1 and −2, O256. The energies and levels of such a charge include that rearrangement. In HSE06's charge −2 one of the stack's own H atoms has left its bond (C2–H187), which makes another defect. Its energy and levels include that reaction.", "HSE06": 1.91, "HISS": 1.89, "r²SCAN": 1.85}, {"member": "0.7 Å into the 4H-SiC from interface 2, the C face, (000-1), of 4H-SiC under SiO₂ (started beside C8)", "note": "In HSE06's charge −1 and −2 one of the stack's own H atoms has left its bond (C12–H186), which makes another defect. Its energy and levels include that reaction.", "HSE06": 2.86, "HISS": 2.67, "r²SCAN": 3.23}, {"member": "2.3 Å into the 4H-SiC from interface 2, the C face, (000-1), of 4H-SiC under SiO₂ (started beside C35)", "HSE06": 1.95, "HISS": 1.76, "r²SCAN": 2.14}, {"member": "5.3 Å into the 4H-SiC from interface 2, the C face, (000-1), of 4H-SiC under SiO₂ (started beside C69)", "note": "In charge −1 the atoms ended in different forms in HSE06 and r²SCAN, so part of their difference is one of structure. In HSE06's charge −2 the added atom has displaced one of the stack's own, which leaves C68 as the interstitial. In HSE06's charge −1 the added atom has pushed one of the stack's own over 2 Å away. The place given is the added atom's, and the trap may lie several Å from it.", "HSE06": 4.88, "HISS": 4.71, "r²SCAN": 5.08}]}, {"quantity": "the level +1/0, in eV over the valence edge of 4H-SiC", "methods_and_checks": ["Plane-wave PAW DFT, with waves that fade out about a cutoff of 510 eV and end at 561, the one k-point (¼, ¼, ¼) and 0.01 eV of Gaussian smearing. The meta-GGA r²SCAN and the screened hybrid HSE06 each relaxed all the atoms, at a fixed lattice. Each cell is a periodic stack of 200 to 350 atoms or so, and a charge's images are corrected for in a model of layered dielectrics. Each charge has the lowest form that a search found near that site with the charge kept at the defect. Where a level lies outside the stack's gap, one of its charges is only metastable, and may lie several eV over a form that gives its carrier to the bands. A layer's band edges are calculated apart, in the same functional on a k-mesh, and lined up by the potential at its inner atoms. They are the bulk material's, and lack a thin layer's confinement, though a monolayer's are those of the lone sheet. A crystal's have r²SCAN's shift from spin–orbit coupling, which nothing else has, and a glass's lie in the tails of its bands. Against 10 measured levels of dangling bonds at Si and SiC under SiO₂, HSE06 was 0.58 eV off on average (28% of the gap). That failed our check, as it did no better between like cases than predicting no change. On Si its +1/0 levels were on average 0.31 eV too low (28%), and its 0/−1 levels 0.13 eV too high (12%). On SiC those of a C adatom over a second-layer C, which may not be the measured centre, were 2.01 eV too high (62%). On the hollow site, which was tried afterwards, its +1/0 level was 0.43 eV too low (13%), and its 0/−1 level 0.92 eV too high (28%). Against 46 measured levels of main-group defects in bulk crystals, placed in the middle of such stacks' channels, HSE06 gave a value for 43, and was 0.13 eV off on average (7% of the gap). That missed our marks, but beat predicting no change between like cases. Against 24 measured levels of transition metals placed likewise, HSE06 was 0.18 eV off on average (13% of the gap). That passed our check. Against 9 measured levels in insulators, which are less surely assigned, HSE06 gave a value for 7, and was 0.54 eV off on average (8% of the insulator's calculated gap), mostly too low. That missed our marks, but beat predicting no change between like cases. Against 36 measured valence offsets at insulators, HSE06 was 0.73 eV off on average (36% of their size), mostly too low. That missed our marks, but beat predicting no change between like cases. HSE06's isotropic hyperfine couplings were a median of 22% from 9 measured ones. That missed our marks, but beat predicting no change between like cases."], "members": [{"member": "in charge +1, 4.5 Å into the amorphous SiO₂ from interface 2, the C face, (000-1), of 4H-SiC under SiO₂; in charge 0, 4.5 Å into the amorphous SiO₂ from interface 2, the C face, (000-1), of 4H-SiC under SiO₂ (started beside O270)", "note": "In HSE06 these atoms have left their sites in the clean stack, by up to 1.5 Å: in charge +2, +1, 0 and −2, O231. The energies and levels of such a charge include that rearrangement. In HSE06's charge −1 and −2 the defect's rebonding has left C3 short of a bond, about 7 Å away and 0.9 Å into the 4H-SiC from interface 2, the C face, (000-1), of 4H-SiC under SiO₂. A carrier on such an atom counts as staying at the defect, but the place given and the model of the images don't follow it there. In HSE06's charge −1 and −2 one of the interface's own C–O bonds has broken (C3–O256), which takes up to two electrons. A level that breaks it may be the stack's own, and not the defect's. A cell of twice the area moves HSE06's energy of charge +2 by +0.17 eV, −1 by +0.19 eV and −2 by +0.32 eV, so the values aren't converged to better than that.", "HSE06": 0.46, "HISS": 0.67, "TASK": 0.3, "r²SCAN": 0.2}, {"member": "in charge +1, 2.2 Å into the amorphous SiO₂ from interface 2, the C face, (000-1), of 4H-SiC under SiO₂; in charge 0, 2.2 Å into the amorphous SiO₂ from interface 2, the C face, (000-1), of 4H-SiC under SiO₂ (started beside O275)", "note": "In HSE06 these two charges are never the lowest together. In HSE06 these atoms have left their sites in the clean stack, by up to 1.6 Å: in charge +1 and 0, O228. The energies and levels of such a charge include that rearrangement.", "HSE06": 0.69, "HISS": 0.9, "TASK": 0.5, "r²SCAN": 0.37}, {"member": "in charge +1, 1.6 Å into the amorphous SiO₂ from interface 2, the C face, (000-1), of 4H-SiC under SiO₂; in charge 0, 0.9 Å into the amorphous SiO₂ from interface 2, the C face, (000-1), of 4H-SiC under SiO₂ (started beside O262)", "note": "In HSE06 these atoms have left their sites in the clean stack, by up to 2.4 Å: in charge +1, 0, −1 and −2, O271. The energies and levels of such a charge include that rearrangement. In charge 0 the atoms ended in different forms in HSE06 and r²SCAN, so part of their difference is one of structure. In HSE06's charge +1, −1 and −2 the added atom has pushed one of the stack's own over 2 Å away. The place given is the added atom's, and the trap may lie several Å from it. A cell of twice the area moves HSE06's energy of charge −2 by +0.35 eV, so the values aren't converged to better than that.", "HSE06": -0.32, "HISS": -0.07, "TASK": -0.37}, {"member": "in charge +1, 0.6 Å into the amorphous SiO₂ from interface 2, the C face, (000-1), of 4H-SiC under SiO₂; in charge 0, 0.6 Å into the amorphous SiO₂ from interface 2, the C face, (000-1), of 4H-SiC under SiO₂ (started beside O256)", "note": "In HSE06 these two charges are never the lowest together. In HSE06 these atoms have left their sites in the clean stack, by up to 1.8 Å: in charge +1, 0, −1 and −2, O256. The energies and levels of such a charge include that rearrangement. In HSE06's charge −2 one of the stack's own H atoms has left its bond (C2–H187), which makes another defect. Its energy and levels include that reaction.", "HSE06": -0.02, "HISS": 0.07, "TASK": -0.12, "r²SCAN": -0.02}, {"member": "in charge +1, 0.7 Å into the 4H-SiC from interface 2, the C face, (000-1), of 4H-SiC under SiO₂; in charge 0, 0.7 Å into the 4H-SiC from interface 2, the C face, (000-1), of 4H-SiC under SiO₂ (started beside C8)", "note": "In HSE06's charge −1 and −2 one of the stack's own H atoms has left its bond (C12–H186), which makes another defect. Its energy and levels include that reaction.", "HSE06": 1.18, "HISS": 1.56, "TASK": 0.82, "r²SCAN": 0.82}, {"member": "in charge +1, 2.3 Å into the 4H-SiC from interface 2, the C face, (000-1), of 4H-SiC under SiO₂; in charge 0, 2.4 Å into the 4H-SiC from interface 2, the C face, (000-1), of 4H-SiC under SiO₂ (started beside C35)", "HSE06": 1.35, "HISS": 1.64, "TASK": 1.17, "r²SCAN": 1.04}, {"member": "in charge +1, 5.3 Å into the 4H-SiC from interface 2, the C face, (000-1), of 4H-SiC under SiO₂; in charge 0, 6.1 Å into the 4H-SiC from interface 2, the C face, (000-1), of 4H-SiC under SiO₂ (started beside C69)", "note": "In charge −1 the atoms ended in different forms in HSE06 and r²SCAN, so part of their difference is one of structure. In HSE06's charge −2 the added atom has displaced one of the stack's own, which leaves C68 as the interstitial. In HSE06's charge −1 the added atom has pushed one of the stack's own over 2 Å away. The place given is the added atom's, and the trap may lie several Å from it.", "HSE06": 1.52, "HISS": 1.7, "TASK": 1.37, "r²SCAN": 1.15}]}, {"quantity": "the formation energy of charge 0, in eV, with atoms exchanged with their elements", "methods_and_checks": ["Plane-wave PAW DFT, with waves that fade out about a cutoff of 510 eV and end at 561, the one k-point (¼, ¼, ¼) and 0.01 eV of Gaussian smearing. The meta-GGA r²SCAN and the screened hybrid HSE06 each relaxed all the atoms, at a fixed lattice. Each cell is a periodic stack of 200 to 350 atoms or so, and a charge's images are corrected for in a model of layered dielectrics. Each charge has the lowest form that a search found near that site with the charge kept at the defect. Where a level lies outside the stack's gap, one of its charges is only metastable, and may lie several eV over a form that gives its carrier to the bands. A layer's band edges are calculated apart, in the same functional on a k-mesh, and lined up by the potential at its inner atoms. They are the bulk material's, and lack a thin layer's confinement, though a monolayer's are those of the lone sheet. A crystal's have r²SCAN's shift from spin–orbit coupling, which nothing else has, and a glass's lie in the tails of its bands. Against 10 measured levels of dangling bonds at Si and SiC under SiO₂, HSE06 was 0.58 eV off on average (28% of the gap). That failed our check, as it did no better between like cases than predicting no change. On Si its +1/0 levels were on average 0.31 eV too low (28%), and its 0/−1 levels 0.13 eV too high (12%). On SiC those of a C adatom over a second-layer C, which may not be the measured centre, were 2.01 eV too high (62%). On the hollow site, which was tried afterwards, its +1/0 level was 0.43 eV too low (13%), and its 0/−1 level 0.92 eV too high (28%). Against 46 measured levels of main-group defects in bulk crystals, placed in the middle of such stacks' channels, HSE06 gave a value for 43, and was 0.13 eV off on average (7% of the gap). That missed our marks, but beat predicting no change between like cases. Against 24 measured levels of transition metals placed likewise, HSE06 was 0.18 eV off on average (13% of the gap). That passed our check. Against 9 measured levels in insulators, which are less surely assigned, HSE06 gave a value for 7, and was 0.54 eV off on average (8% of the insulator's calculated gap), mostly too low. That missed our marks, but beat predicting no change between like cases. Against 36 measured valence offsets at insulators, HSE06 was 0.73 eV off on average (36% of their size), mostly too low. That missed our marks, but beat predicting no change between like cases. HSE06's isotropic hyperfine couplings were a median of 22% from 9 measured ones. That missed our marks, but beat predicting no change between like cases."], "members": [{"member": "4.5 Å into the amorphous SiO₂ from interface 2, the C face, (000-1), of 4H-SiC under SiO₂ (started beside O270)", "note": "In HSE06 these atoms have left their sites in the clean stack, by up to 1.5 Å: in charge +2, +1, 0 and −2, O231. The energies and levels of such a charge include that rearrangement. In HSE06's charge −1 and −2 the defect's rebonding has left C3 short of a bond, about 7 Å away and 0.9 Å into the 4H-SiC from interface 2, the C face, (000-1), of 4H-SiC under SiO₂. A carrier on such an atom counts as staying at the defect, but the place given and the model of the images don't follow it there. In HSE06's charge −1 and −2 one of the interface's own C–O bonds has broken (C3–O256), which takes up to two electrons. A level that breaks it may be the stack's own, and not the defect's. A cell of twice the area moves HSE06's energy of charge +2 by +0.17 eV, −1 by +0.19 eV and −2 by +0.32 eV, so the values aren't converged to better than that.", "HSE06": 4.32, "HISS": 4.56, "r²SCAN": 4.35}, {"member": "2.2 Å into the amorphous SiO₂ from interface 2, the C face, (000-1), of 4H-SiC under SiO₂ (started beside O275)", "note": "In HSE06 these atoms have left their sites in the clean stack, by up to 1.6 Å: in charge +1 and 0, O228. The energies and levels of such a charge include that rearrangement.", "HSE06": 4.44, "HISS": 4.68, "r²SCAN": 4.44}, {"member": "0.9 Å into the amorphous SiO₂ from interface 2, the C face, (000-1), of 4H-SiC under SiO₂ (started beside O262)", "note": "In HSE06 these atoms have left their sites in the clean stack, by up to 2.4 Å: in charge +1, 0, −1 and −2, O271. The energies and levels of such a charge include that rearrangement. In charge 0 the atoms ended in different forms in HSE06 and r²SCAN, so part of their difference is one of structure. In HSE06's charge +1, −1 and −2 the added atom has pushed one of the stack's own over 2 Å away. The place given is the added atom's, and the trap may lie several Å from it. A cell of twice the area moves HSE06's energy of charge −2 by +0.35 eV, so the values aren't converged to better than that."}, {"member": "0.6 Å into the amorphous SiO₂ from interface 2, the C face, (000-1), of 4H-SiC under SiO₂ (started beside O256)", "note": "In HSE06 these atoms have left their sites in the clean stack, by up to 1.8 Å: in charge +1, 0, −1 and −2, O256. The energies and levels of such a charge include that rearrangement. In HSE06's charge −2 one of the stack's own H atoms has left its bond (C2–H187), which makes another defect. Its energy and levels include that reaction.", "HSE06": 1.89, "HISS": 1.96, "r²SCAN": 1.83}, {"member": "0.7 Å into the 4H-SiC from interface 2, the C face, (000-1), of 4H-SiC under SiO₂ (started beside C8)", "note": "In HSE06's charge −1 and −2 one of the stack's own H atoms has left its bond (C12–H186), which makes another defect. Its energy and levels include that reaction.", "HSE06": 4.05, "HISS": 4.23, "r²SCAN": 4.04}, {"member": "2.4 Å into the 4H-SiC from interface 2, the C face, (000-1), of 4H-SiC under SiO₂ (started beside C35)", "HSE06": 3.3, "HISS": 3.4, "r²SCAN": 3.19}, {"member": "6.1 Å into the 4H-SiC from interface 2, the C face, (000-1), of 4H-SiC under SiO₂ (started beside C69)", "note": "In charge −1 the atoms ended in different forms in HSE06 and r²SCAN, so part of their difference is one of structure. In HSE06's charge −2 the added atom has displaced one of the stack's own, which leaves C68 as the interstitial. In HSE06's charge −1 the added atom has pushed one of the stack's own over 2 Å away. The place given is the added atom's, and the trap may lie several Å from it.", "HSE06": 6.4, "HISS": 6.41, "r²SCAN": 6.22}]}, {"quantity": "the formation energy of charge −2, in eV, with atoms exchanged with their elements and the Fermi level at the valence edge of 4H-SiC", "methods_and_checks": ["Plane-wave PAW DFT, with waves that fade out about a cutoff of 510 eV and end at 561, the one k-point (¼, ¼, ¼) and 0.01 eV of Gaussian smearing. The meta-GGA r²SCAN and the screened hybrid HSE06 each relaxed all the atoms, at a fixed lattice. Each cell is a periodic stack of 200 to 350 atoms or so, and a charge's images are corrected for in a model of layered dielectrics. Each charge has the lowest form that a search found near that site with the charge kept at the defect. Where a level lies outside the stack's gap, one of its charges is only metastable, and may lie several eV over a form that gives its carrier to the bands. A layer's band edges are calculated apart, in the same functional on a k-mesh, and lined up by the potential at its inner atoms. They are the bulk material's, and lack a thin layer's confinement, though a monolayer's are those of the lone sheet. A crystal's have r²SCAN's shift from spin–orbit coupling, which nothing else has, and a glass's lie in the tails of its bands. Against 10 measured levels of dangling bonds at Si and SiC under SiO₂, HSE06 was 0.58 eV off on average (28% of the gap). That failed our check, as it did no better between like cases than predicting no change. On Si its +1/0 levels were on average 0.31 eV too low (28%), and its 0/−1 levels 0.13 eV too high (12%). On SiC those of a C adatom over a second-layer C, which may not be the measured centre, were 2.01 eV too high (62%). On the hollow site, which was tried afterwards, its +1/0 level was 0.43 eV too low (13%), and its 0/−1 level 0.92 eV too high (28%). Against 46 measured levels of main-group defects in bulk crystals, placed in the middle of such stacks' channels, HSE06 gave a value for 43, and was 0.13 eV off on average (7% of the gap). That missed our marks, but beat predicting no change between like cases. Against 24 measured levels of transition metals placed likewise, HSE06 was 0.18 eV off on average (13% of the gap). That passed our check. Against 9 measured levels in insulators, which are less surely assigned, HSE06 gave a value for 7, and was 0.54 eV off on average (8% of the insulator's calculated gap), mostly too low. That missed our marks, but beat predicting no change between like cases. Against 36 measured valence offsets at insulators, HSE06 was 0.73 eV off on average (36% of their size), mostly too low. That missed our marks, but beat predicting no change between like cases. HSE06's isotropic hyperfine couplings were a median of 22% from 9 measured ones. That missed our marks, but beat predicting no change between like cases."], "members": [{"member": "4.4 Å into the amorphous SiO₂ from interface 2, the C face, (000-1), of 4H-SiC under SiO₂ (started beside O270)", "note": "In HSE06 these atoms have left their sites in the clean stack, by up to 1.5 Å: in charge +2, +1, 0 and −2, O231. The energies and levels of such a charge include that rearrangement. In HSE06's charge −1 and −2 the defect's rebonding has left C3 short of a bond, about 7 Å away and 0.9 Å into the 4H-SiC from interface 2, the C face, (000-1), of 4H-SiC under SiO₂. A carrier on such an atom counts as staying at the defect, but the place given and the model of the images don't follow it there. In HSE06's charge −1 and −2 one of the interface's own C–O bonds has broken (C3–O256), which takes up to two electrons. A level that breaks it may be the stack's own, and not the defect's. A cell of twice the area moves HSE06's energy of charge +2 by +0.17 eV, −1 by +0.19 eV and −2 by +0.32 eV, so the values aren't converged to better than that.", "HSE06": 11.2, "HISS": 12.3, "r²SCAN": 10.1}, {"member": "2.1 Å into the amorphous SiO₂ from interface 2, the C face, (000-1), of 4H-SiC under SiO₂ (started beside O275)", "note": "In HSE06 these atoms have left their sites in the clean stack, by up to 1.6 Å: in charge +1 and 0, O228. The energies and levels of such a charge include that rearrangement.", "HSE06": 11.63, "HISS": 12.67, "r²SCAN": 10.59}, {"member": "1.4 Å into the amorphous SiO₂ from interface 2, the C face, (000-1), of 4H-SiC under SiO₂ (started beside O262)", "note": "In HSE06 these atoms have left their sites in the clean stack, by up to 2.4 Å: in charge +1, 0, −1 and −2, O271. The energies and levels of such a charge include that rearrangement. In charge 0 the atoms ended in different forms in HSE06 and r²SCAN, so part of their difference is one of structure. In HSE06's charge +1, −1 and −2 the added atom has pushed one of the stack's own over 2 Å away. The place given is the added atom's, and the trap may lie several Å from it. A cell of twice the area moves HSE06's energy of charge −2 by +0.35 eV, so the values aren't converged to better than that.", "HSE06": 9.54, "HISS": 10.51, "r²SCAN": 8.63}, {"member": "0.7 Å into the amorphous SiO₂ from interface 2, the C face, (000-1), of 4H-SiC under SiO₂ (started beside O256)", "note": "In HSE06 these atoms have left their sites in the clean stack, by up to 1.8 Å: in charge +1, 0, −1 and −2, O256. The energies and levels of such a charge include that rearrangement. In HSE06's charge −2 one of the stack's own H atoms has left its bond (C2–H187), which makes another defect. Its energy and levels include that reaction.", "HSE06": 9.16, "HISS": 10.03, "r²SCAN": 8.19}, {"member": "0.6 Å into the amorphous SiO₂ from interface 2, the C face, (000-1), of 4H-SiC under SiO₂ (started beside C8)", "note": "In HSE06's charge −1 and −2 one of the stack's own H atoms has left its bond (C12–H186), which makes another defect. Its energy and levels include that reaction.", "HSE06": 10.28, "HISS": 11.26, "r²SCAN": 9.38}, {"member": "2.1 Å into the 4H-SiC from interface 2, the C face, (000-1), of 4H-SiC under SiO₂ (started beside C35)", "HSE06": 9.4, "HISS": 10.27, "r²SCAN": 8.41}, {"member": "4.0 Å into the 4H-SiC from interface 2, the C face, (000-1), of 4H-SiC under SiO₂ (started beside C69)", "note": "In charge −1 the atoms ended in different forms in HSE06 and r²SCAN, so part of their difference is one of structure. In HSE06's charge −2 the added atom has displaced one of the stack's own, which leaves C68 as the interstitial. In HSE06's charge −1 the added atom has pushed one of the stack's own over 2 Å away. The place given is the added atom's, and the trap may lie several Å from it.", "HSE06": 11.69, "HISS": 12.62, "r²SCAN": 10.82}], "agreement": {"margin": 0.05, "all methods": {"on_each_member's_sign": {"agree": 7, "disagree": 0}, "on_each_pair's_order": {"agree": 20, "disagree": 0, "too_close_to_tell": 1}}, "HISS against HSE06": {"on_each_member's_sign": {"agree": 7, "disagree": 0}, "on_each_pair's_order": {"agree": 20, "disagree": 0, "too_close_to_tell": 1}, "mean_difference": 0.966, "mean_absolute_difference_as_percent_of_the_mean_size": 9.3, "mean_absolute_difference_in_changes_between_members_as_percent_of_their_mean_size": 7.9}, "r²SCAN against HSE06": {"on_each_member's_sign": {"agree": 7, "disagree": 0}, "on_each_pair's_order": {"agree": 21, "disagree": 0}, "mean_difference": -0.969, "mean_absolute_difference_as_percent_of_the_mean_size": 9.3, "mean_absolute_difference_in_changes_between_members_as_percent_of_their_mean_size": 7.7}}}, {"quantity": "the level +2/0, in eV over the valence edge of 4H-SiC", "methods_and_checks": ["Plane-wave PAW DFT, with waves that fade out about a cutoff of 510 eV and end at 561, the one k-point (¼, ¼, ¼) and 0.01 eV of Gaussian smearing. The meta-GGA r²SCAN and the screened hybrid HSE06 each relaxed all the atoms, at a fixed lattice. Each cell is a periodic stack of 200 to 350 atoms or so, and a charge's images are corrected for in a model of layered dielectrics. Each charge has the lowest form that a search found near that site with the charge kept at the defect. Where a level lies outside the stack's gap, one of its charges is only metastable, and may lie several eV over a form that gives its carrier to the bands. A layer's band edges are calculated apart, in the same functional on a k-mesh, and lined up by the potential at its inner atoms. They are the bulk material's, and lack a thin layer's confinement, though a monolayer's are those of the lone sheet. A crystal's have r²SCAN's shift from spin–orbit coupling, which nothing else has, and a glass's lie in the tails of its bands. Against 10 measured levels of dangling bonds at Si and SiC under SiO₂, HSE06 was 0.58 eV off on average (28% of the gap). That failed our check, as it did no better between like cases than predicting no change. On Si its +1/0 levels were on average 0.31 eV too low (28%), and its 0/−1 levels 0.13 eV too high (12%). On SiC those of a C adatom over a second-layer C, which may not be the measured centre, were 2.01 eV too high (62%). On the hollow site, which was tried afterwards, its +1/0 level was 0.43 eV too low (13%), and its 0/−1 level 0.92 eV too high (28%). Against 46 measured levels of main-group defects in bulk crystals, placed in the middle of such stacks' channels, HSE06 gave a value for 43, and was 0.13 eV off on average (7% of the gap). That missed our marks, but beat predicting no change between like cases. Against 24 measured levels of transition metals placed likewise, HSE06 was 0.18 eV off on average (13% of the gap). That passed our check. Against 9 measured levels in insulators, which are less surely assigned, HSE06 gave a value for 7, and was 0.54 eV off on average (8% of the insulator's calculated gap), mostly too low. That missed our marks, but beat predicting no change between like cases. Against 36 measured valence offsets at insulators, HSE06 was 0.73 eV off on average (36% of their size), mostly too low. That missed our marks, but beat predicting no change between like cases. HSE06's isotropic hyperfine couplings were a median of 22% from 9 measured ones. That missed our marks, but beat predicting no change between like cases."], "members": [{"member": "in charge +2, 1.9 Å into the amorphous SiO₂ from interface 2, the C face, (000-1), of 4H-SiC under SiO₂; in charge 0, 2.2 Å into the amorphous SiO₂ from interface 2, the C face, (000-1), of 4H-SiC under SiO₂ (started beside O275)", "note": "In HSE06 these atoms have left their sites in the clean stack, by up to 1.6 Å: in charge +1 and 0, O228. The energies and levels of such a charge include that rearrangement.", "HSE06": 0.73, "HISS": 1.01, "TASK": 0.21, "r²SCAN": 0.26}, {"member": "in charge +2, 0.3 Å into the amorphous SiO₂ from interface 2, the C face, (000-1), of 4H-SiC under SiO₂; in charge 0, 0.6 Å into the amorphous SiO₂ from interface 2, the C face, (000-1), of 4H-SiC under SiO₂ (started beside O256)", "note": "In HSE06 these atoms have left their sites in the clean stack, by up to 1.8 Å: in charge +1, 0, −1 and −2, O256. The energies and levels of such a charge include that rearrangement. In HSE06's charge −2 one of the stack's own H atoms has left its bond (C2–H187), which makes another defect. Its energy and levels include that reaction.", "HSE06": 0.47, "HISS": 0.71, "TASK": 0.0, "r²SCAN": 0.01}], "agreement": {"margin": 0.05, "HISS against HSE06": {"on_each_member's_sign": {"agree": 2, "disagree": 0}, "on_each_pair's_order": {"agree": 1, "disagree": 0}, "mean_difference": 0.26, "mean_absolute_difference_as_percent_of_the_mean_size": 43.3, "mean_absolute_difference_in_changes_between_members_as_percent_of_their_mean_size": 15.4}, "TASK against HSE06": {"on_each_member's_sign": {"agree": 1, "disagree": 0, "too_close_to_tell": 1}, "on_each_pair's_order": {"agree": 1, "disagree": 0}, "mean_difference": -0.495, "mean_absolute_difference_as_percent_of_the_mean_size": 82.5, "mean_absolute_difference_in_changes_between_members_as_percent_of_their_mean_size": 19.2}, "r²SCAN against HSE06": {"on_each_member's_sign": {"agree": 1, "disagree": 0, "too_close_to_tell": 1}, "on_each_pair's_order": {"agree": 1, "disagree": 0}, "mean_difference": -0.465, "mean_absolute_difference_as_percent_of_the_mean_size": 77.5, "mean_absolute_difference_in_changes_between_members_as_percent_of_their_mean_size": 3.8}}}]}